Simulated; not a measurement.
{"formula": "BaPt2Ga", "space_group": "P6_3/mmc", "property": "electric field gradients and quadrupole couplings", "method": {"name": "r²SCAN", "program": "dft", "known_error": "These runs use's own PAW data, which differ from the ground state's."}, "notes": ["The gradients are for atoms at rest. Vzz is the tensor's principal value of largest size. A coupling is the size of eQVzz/h, for the isotope's tabulated quadrupole moment Q (Stone, IAEA, INDC(NDS)-0833, 2021).", "Spin–orbit coupling is left out, which can move the gradients at and beside Pt. In our tests it moved some heavy elements' by next to nothing, and Bi's in Bi₂Se₃ by over half.", "We haven't compared a gradient at Pt with measurement, so the known error doesn't cover it."], "caution": "Some of these results are doubtful; see the notes after them.", "structure": {"cell": {"a": 4.422, "c": 11.226}, "sites": [["Ba", "2c", "1/3", "2/3", 0.25], ["Pt", "4f", "1/3", "2/3", 0.5435], ["Ga", "2a", 0, 0, 0]], "relaxed_in": "r²SCAN", "starting_structure": "a calculated one from the Alexandria database"}, "values": {"sites": {"Ba": {"Vzz_1e21_V_per_m2": -17.2, "asymmetry": 0.0, "isotope": "137Ba", "quadrupole_coupling_size_MHz": 98.2, "highest_NQR_line_MHz": 49.1}, "Pt": {"Vzz_1e21_V_per_m2": 23.0, "asymmetry": 0.0, "Vzz_axis": "along c"}, "Ga": {"Vzz_1e21_V_per_m2": 9.99, "asymmetry": 0.0, "isotope": "69Ga", "quadrupole_coupling_size_MHz": 41.3, "highest_NQR_line_MHz": 20.6}}}, "ground_state": {"method": "r²SCAN", "program": "dft", "energy_above_hull_meV_per_atom": 65, "magnetic_order": "none"}, "notes_on_the_results": {"notes": ["By Löwdin's projections in the DFT code, Pt's d orbitals hold 9.10 electrons, and dxy + dx²−y² − (dxz + dyz)/2 − dz² is −0.13, with z along the axis of Vzz. These counts move charge from anions to cations, so they compare only between sites with like neighbours, and to about 0.03 electron. A positive imbalance makes Vzz more positive, but uneven p orbitals, which aren't counted, often outweigh it.", "The gradient at Pt is what is left of large parts that cancel.", "At Ba and Ga, a coarser mesh of k-points may change the gradient by up to a quarter, or by 0.04 × 10²¹ V/m² where it is small."]}, "run_times": {"this_property": ["r²SCAN single point with electric field gradients (8 atoms, 2,888 k-points): 2.0 min on 4 vCPUs (Intel Xeon).", "r²SCAN single point with electric field gradients on a coarser k-mesh as a check (8 atoms, 1,350 k-points): 31 s on 4 vCPUs (Intel Xeon).", "r²SCAN single point (8 atoms, 605 k-points): 25 s on 4 vCPUs (Intel Xeon).", "Together these used 12 vCPU-minutes."]}}